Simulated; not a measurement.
{"fragment": "O", "formula": "O", "covered_by": "O*, 15 in the cell, or 12.1 a nm²", "face": "tetragonal WSi₂(112)", "about": "Part of a network of reactions for the thermal atomic layer deposition of WSi2 on itself. The slab was cut from the crystal at rev-vdW-DF2's lattice (a = 3.226, c = 7.858 Å), and is 8.4 Å thick, with its lowest 57% of atoms held and Si outermost. In rev-vdW-DF2 it had the lowest surface energy of 19 endings of 9 low-index faces that aren't polar, each in its smallest cell, at chemical potentials midway between those of the film's equilibria with its two neighbouring solids. In rev-vdW-DF2's tests of this slab with Cl, CO and an adatom, a finer k-mesh than the energies' moved an energy of adsorption by up to 0.005 eV (0.3%), a wider cell (where the site was the same) by 0.04 eV (2.4%), and more held layers by 0.09 eV (5.5%), where the percentages are of those energies' mean size. Its outer atoms shift off their symmetric places, in patterns that lie within 0.02 eV a cell of one another. The film is taken to be this form of the crystal, though it may grow in another, or be amorphous.", "method": "Plane-wave PAW DFT in our DFT code. rev-vdW-DF2 made the structures and vibrations, from starts that learned potentials proposed, and r²SCAN+rVV10, optB88-vdW and RPBE are single points on those structures. optB88-vdW is close kin to rev-vdW-DF2, so their agreement shows little. RPBE has no dispersion, so it binds large fragments too weakly, to the slab and to each other. A star marks what is adsorbed. Energies are electronic, with no zero-point energy unless they say so. PET-MAD ran with D3 dispersion. The slab is W24Si60, with its lowest 48 atoms held, in a cell of 1.24 nm² by 22.5 Å, with a dipole correction. Its k-mesh is 2×2 shifted for structures and 3×3 for energies, which are extrapolated from a Gaussian smearing of 0.2 eV. Each energy had a search for lower electronic states. rev-vdW-DF2's also tested for a magnet, and the other methods have spin only where it found one. In a bond or a structure the slab's atoms are marked (s) and the layer's (l), and z is from the slab's highest atom under the layer alone. Atoms count as bonded within 1.22 times the sum of their covalent radii plus 0.1 Å, and hollows of different stacking aren't told apart. Wavenumbers are with the slab held still, so by the reduced mass the stretch of a bond to one of its atoms is too low, by up to about half where that atom is much the lighter. The layer is held still too, so the stretch of a heavy atom's bond to one of its light atoms can be several times too low. The layer's copies are spectators, and whatever the equation names is added to them. Every structure has that same count, which stay whole on the slab but are arranged anew, and its energy is taken against the layer alone, as its own search arranged it, which needn't be the lowest way. What is added can squeeze the spectators into the rest of a small cell, which can cost more than on a wide face at this coverage. Only a metal atom that is added, bare or in a complex, may bond to spectators, and not if one of its ligands is their like. Any other bond to one counts as another species, and so as another step. Whether such a layer would form, or last at a process's temperature, isn't tested here.", "the_layer_alone_in_rev-vdW-DF2": {"copies_by_their_bonds": {"O to 2 Si": 9, "O to 2 Si and 1 W": 6}, "copies_under_a_slab_atom": 3, "it_rebuilds_the_face": "It moves atoms of the slab by up to about 1.4 Å."}, "known_errors": ["Against 9 binding energies of H, O and small molecules on Ru, Rh and Ir, derived from measurements, the mean absolute error was 0.33 eV (29% of the mean size) in rev-vdW-DF2, 0.49 (43%) in r²SCAN+rVV10, 0.33 (29%) in optB88-vdW and 0.29 (25%) in RPBE. In rev-vdW-DF2, all of them were too strong. RPBE's error is mostly that of NH₃ and two alkanes, which it binds too weakly or not at all. In rev-vdW-DF2, 7 differences between them of over 0.2 eV (0.61 on average) were 25% off, and 100% had the right sign. So rev-vdW-DF2 missed our pass mark (0.2 eV and 25%, with differences under 50% off and 85% right in sign). Trends between faces are barely tested. No measured case had a halogen, a precursor or a large ligand, or was on Mo or a compound.", "That check is of clean faces. Among spectators only two values were checked, water's binding among O on Ru and CO's barrier to burning among O on Rh (with 0.44 of a layer, against the measured 0.5), and the mean absolute error was 0.18 eV (20% of the mean size) in rev-vdW-DF2, 0.33 (37%) in r²SCAN+rVV10, 0.18 (21%) in optB88-vdW and 0.27 (30%) in RPBE. These are too few for a pass.", "A lower arrangement may exist. A fragment that is no step's reactant has seldom had such a start.", "Of 161 random states and tops on covered faces, a search twice as long from another seed found one lower by over 0.1 eV for 29 (18%), by 1.12 eV at most, and only a higher one for 25. It found one for 1 of the 2 that had none.", "In 14 random cases with no spin in the narrower cells, VASP's r²SCAN+rVV10 gave the saddles' heights over their two ends within 0.008 eV of this program's on average (1.0% of their mean size), and 0.04 eV at worst."], "search": "The learned potential PET-MAD relaxed 124 starts, and then 64 changes to the lowest. Some were set aside, as one of the slab's atoms left its site (10 starts). Another learned potential relaxed the lowest again. DFT relaxed 5 of the proposed structures.", "reaction": "H2O(g) → O* + H2(g)", "its_energy_eV": {"covered": {"rev-vdW-DF2": -1.0, "r²SCAN+rVV10": -1.16, "optB88-vdW": -1.26, "RPBE": -0.59, "range": "0.67 eV, 67% of their mean size (0.26 eV without RPBE)", "signs": "agree"}, "clean": {"rev-vdW-DF2": -0.95, "r²SCAN+rVV10": -1.07, "optB88-vdW": -1.07, "RPBE": -0.55}}, "rise_from_the_clean_face_eV": {"rev-vdW-DF2": -0.05, "r²SCAN+rVV10": -0.09, "optB88-vdW": -0.19, "RPBE": -0.04, "range": "0.15 eV, of values near zero (0.14 eV without RPBE)", "signs": "agree"}, "in_rev-vdW-DF2": {"bonded": "O to 1 Si and 1 W", "bonded_on_the_clean_face": "O to 2 Si", "bonds_to_the_slab_Å": {"O1–Si(s)": [1.69], "O1–W(s)": [1.94]}, "bader_charge_e": -1.31, "work_function_eV": {"the_layer_alone": 5.66, "with_it": 5.9}, "wavenumbers_cm-1": "268 373 683", "to_the_nearest_spectators_Å": ["O1–O(l) 2.63", "O1–O(l) 2.70", "O1–O(l) 2.92"], "structure_Å": "O1 0.00 0.00 -0.28; W(s) 0.61 1.13 -1.75; Si(s) -1.16 -1.19 0.03; O(l) -0.27 -2.41 0.75; O(l) -2.26 -0.50 1.10; O(l) 2.71 1.09 -0.09"}, "doubts": ["Some of these results are doubtful; see the notes after them."], "notes_on_the_results": {"doubts": ["O*, with the layer, moves an atom of the slab by about 1.69 Å, so it doesn't simply lie on the face as that was cut.", "O* on the clean face moves distant atoms of the slab by up to 0.49 Å, so its energy may include a change of the face itself."]}, "run_times": ["a search for a fragment's layers with the learned potential PET-MAD (113 atoms): 4,256 s on 16 vCPUs (AMD EPYC).", "anneals by molecular dynamics, and relaxations with a learned potential, and not DFT, 2 runs (99 to 100 atoms): 118 to 131 s each on one shared H100.", "relaxations with a learned potential, and not DFT, 3 runs (99 to 100 atoms): 2 s each on one shared H100.", "rev-vdW-DF2 relaxation of a slab in our DFT code, 10 runs (99 to 100 atoms): 81 to 209 s each on 16 vCPUs (AMD EPYC, Intel Xeon).", "rev-vdW-DF2 single point on a slab in our DFT code, with a search for lower electronic states, 6 runs (99 to 100 atoms): 33 to 462 s each on 16 vCPUs (AMD EPYC, Intel Xeon).", "a search for a fragment's poses with the learned potential PET-MAD (85 atoms): 50 s on 16 vCPUs (AMD EPYC).", "a search for a fragment's poses among spectators with the learned potential PET-MAD (100 atoms): 1,009 s on 16 vCPUs (Intel Xeon).", "r²SCAN+rVV10 single point on a slab in our DFT code, with a search for lower electronic states, 2 runs (99 to 100 atoms): 212 to 373 s each on 16 vCPUs (Intel Xeon).", "optB88-vdW single point on a slab in our DFT code, with a search for lower electronic states, 2 runs (99 to 100 atoms): 32 to 92 s each on 16 vCPUs (AMD EPYC, Intel Xeon).", "RPBE single point on a slab in our DFT code, with a search for lower electronic states, 2 runs (99 to 100 atoms): 28 to 41 s each on 16 vCPUs (AMD EPYC, Intel Xeon).", "rev-vdW-DF2 force constants of an adsorbate by finite differences in our DFT code (100 atoms): 328 s on 16 vCPUs (Intel Xeon)."]}